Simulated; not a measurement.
{"formula": "ScRhIn2", "space_group": "I4/mmm", "property": "relaxed structure and formation energy", "method": {"name": "r²SCAN", "program": "dft", "known_error": "On alloys and other crystals with few anions or none in our tests, it missed measured formation enthalpies by 0.05 eV per atom and volumes by 1.5% on average. Its competing phases and elements may have used any of our builds. Put on one zero, their energies agreed within 0.13 meV per atom in nine of ten, but about one magnetic run in fifty ended in another state."}, "notes": ["A learned potential took the relaxation's first steps, and DFT finished it. No distortion of lower symmetry was looked for, except any that an order of spins or orbitals brings, so the crystal may be unstable against one.", "The hull is built from a list of measured and predicted phases of these elements, in the same method. Most of those were relaxed by a learned potential and then loosely by DFT, which in a few left the potential's cell as it was.", "In our tests the cohesive energies of 22 transition metals missed by 0.4 eV per atom on average, and a compound carries its elements' errors in proportion.", "The states at the Fermi level are averaged over about 0.1 eV.", "A label such as In1 counts that element's sites, in the structure's order.", "The formation energy is relative to hcp Sc (ferromagnetic in r²SCAN, unlike the real metal; the moments lower that metal by about 40 meV per Sc atom), fcc Rh and tetragonal In.", "Our list of phases has no other structure of this formula, so none was compared."], "structure": {"cell": {"a": 4.381, "c": 16.409}, "sites": [["Sc", "4e", 0, 0, 0.1438], ["Rh", "4d", 0, 0.5, 0.25], ["In", "4c", 0, 0.5, 0], ["In", "4e", 0, 0, 0.352]], "relaxed_in": "r²SCAN", "before_relaxation": {"source": "a calculated one from the Alexandria database", "space_group": "I4/mmm", "cell": {"a": 4.416, "c": 16.468}, "sites": [["Sc", "4e", 0, 0, 0.1445], ["Rh", "4d", 0, 0.5, 0.25], ["In", "4c", 0, 0.5, 0], ["In", "4e", 0, 0, 0.3533]]}}, "values": {"formation_energy_eV_per_atom": -0.629, "energy_above_hull_meV_per_atom": 44, "cohesive_energy_eV_per_atom": 4.2, "band_gap_eV": 0.0, "states_at_fermi_level_per_eV_per_atom": 0.45, "unenhanced_sommerfeld_coefficient_mJ_per_K2_per_mol_of_atoms": 1.07, "density_g_per_cm3": 7.96, "volume_Å3_per_atom": 19.68, "magnetic_order": "none", "dimensions_of_bonding": 3, "is_polar": false, "nearest_neighbours_Å": {"Rh–In": 2.76, "Sc–Rh": 2.8, "In–In": 3.1}, "neighbours": {"Sc": "4 Rh at 2.80 Å and 9 In (4 at 3.10, 4 at 3.22 and 1 at 3.42 Å)", "Rh": "4 In at 2.76 Å, 4 Sc at 2.80 Å and 4 Rh at 3.10 Å [distorted cuboctahedron]", "In1": "8 In (4 at 3.10 and 4 at 3.27 Å) and 4 Sc at 3.22 Å [cuboctahedron]", "In2": "4 Rh at 2.76 Å, 5 Sc (4 at 3.10 and 1 at 3.42 Å) and 4 In at 3.27 Å"}, "lowest_mixture_of_other_formulas": [{"formula": "Sc3Rh2In4", "space_group": "P-6", "share_of_atoms": 0.45, "formation_energy_eV_per_atom": -0.726, "structure_is_by_analogy": true}, {"formula": "ScRhIn5", "space_group": "P4/mmm", "share_of_atoms": 0.35, "formation_energy_eV_per_atom": -0.459, "structure_is_by_analogy": true}, {"formula": "ScRh2In", "space_group": "Fm-3m", "share_of_atoms": 0.2, "formation_energy_eV_per_atom": -0.926, "structure_is_from": "the Materials Project"}], "energy_above_that_mixture_meV_per_atom": 44}, "notes_on_the_results": {"notes": ["No lower state came from starting with parallel or opposed spins."]}, "run_times": {"relaxation_and_ground_state": ["The learned potential PET-MAD, first guess at the structure, which DFT may not use (8 atoms): 16 s on 4 vCPUs (AMD EPYC).", "r²SCAN single point, 10 runs: from 7 s (8 atoms, 243 k-points, light settings) to 36 s (16 atoms, 128 k-points, spin-polarised, light settings) on 4 vCPUs (AMD EPYC), summing to 2.6 min.", "r²SCAN single point, 2 runs (16 atoms, 128 k-points, spin-polarised, light settings): 11 to 13 s each on 16 vCPUs (AMD EPYC).", "r²SCAN relaxation (8 atoms, 243 k-points, 6 steps): 19 s on 4 vCPUs (AMD EPYC).", "r²SCAN single point with band energies (8 atoms, 400 k-points, bands at 157 k-points): 10 s on 16 vCPUs (Intel Xeon).", "Together these used 22 vCPU-minutes."]}}